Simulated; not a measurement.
{"formula": "Tl2WOF5", "space_group": "I4mm", "property": "band gap", "method": {"name": "HSE06, without phonons or spin–orbit coupling", "program": "dft", "known_error": "In our one test on a magnet of a 4d or 5d metal HSE06's gap was about 2 eV wider than the measured one, and in 44 magnetic insulators of 3d metals it missed by 0.7 eV on average."}, "notes": ["The least direct gap is taken within one spin.", "Spin–orbit coupling, which is left out, may narrow this gap.", "In our tests on 202 insulators with thallium, it took 0.15 eV off the gap in the median, and up to 1.0.", "Excitations within a partly filled d shell can absorb light far below this gap.", "An atomic sphere holds only a third to three quarters of a 4d or 5d ion's spin.", "Coordinates of k are in the reciprocal axes of the conventional cell.", "The remaining notes are on the crystal's structure and ground state.", "The magnetic orders were compared without spin–orbit coupling, which is strong on W, and can change which is lowest.", "r²SCAN+U+rVV10 can choose the wrong magnetic order, or give one to a crystal that really has none.", "A U can give moments to a compound with one d electron that really has none, as it does the metal SrVO₃, and VO₂, whose ions really pair."], "caution": "The crystal's structure or ground state is in some doubt; see the notes after the results.", "structure": {"cell": {"a": 5.986, "c": 8.796}, "sites": [["Tl", "4b", 0, 0.5, 0], ["W", "2a", 0, 0, 0.2528], ["O", "2a", 0, 0, 0.45], ["F", "2a", 0, 0, 0.0225], ["F", "8c", 0.2302, 0.2302, 0.2236]], "relaxed_in": "r²SCAN+U+rVV10 (U = 3 eV on W)", "starting_structure": "a calculated one from the Alexandria database"}, "values": {"band_gap_eV": 2.83, "gap_type": "indirect", "valence_top_at": "zone-boundary point k = (0.5, 0.5, 0.5)", "conduction_bottom_at": "zone-boundary point k = (0, 0, 1)", "least_direct_gap_eV": 2.98, "least_direct_gap_at": "zone-boundary point k = (0, 0, 1)", "band_gap_with_spin_orbit_eV": null, "sizes_of_the_largest_moments_within_atomic_spheres_μB": {"W": 0.36}}, "ground_state": {"method": "r²SCAN+U+rVV10", "program": "dft", "energy_above_hull_meV_per_atom": 7, "band_gap_eV": 2.79, "band_gap_with_spin_orbit_eV": 2.59, "magnetic_order": "ferromagnetic", "kind_of_order_is_decided_in_this_method": false}, "notes_on_the_results": {"notes": ["Both edges belong to the majority spin.", "HSE06 with spin–orbit coupling isn't set up here for magnets. The change that the coupling makes in r²SCAN+U+rVV10 would leave a gap of 2.62 eV, but what it does to this partly filled shell there needn't hold in HSE06.", "The remaining notes are on the crystal's structure and ground state.", "The crystal's strongest bonds, judged by their lengths, formed layers before its relaxation, and now form a three-dimensional network.", "The magnetic order is undecided, since the lowest states are too close to rank with confidence.", "The gap depends on the order: in r²SCAN+U+rVV10 and on the same k-points, another state, with opposed spins and no net moment, has a gap that is 0.12 eV wider.", "The gap in r²SCAN+U+rVV10 may be too narrow, but a U on Mo or W can also open a gap in a crystal that is really a metal."]}, "run_times": {"this_property": ["HSE06 single point with band energies, 2 runs (9 atoms, 75 k-points, bands at 5 k-points, spin-polarised): 31 to 36 s each on 16 vCPUs (AMD EPYC).", "PBEsol+U single point, 2 runs (9 atoms, 16 k-points, spin-polarised): 5 to 6 s each on 4 vCPUs (AMD EPYC).", "PBEsol+U search for the lowest filling of the orbitals (9 atoms, 16 k-points, spin-polarised, light settings): 10 s on 4 vCPUs (AMD EPYC).", "Together these used 19 vCPU-minutes."]}}